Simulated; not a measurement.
{"formula": "AsS2", "space_group": "P-1", "property": "infrared spectrum", "method": {"name": "r²SCAN+rVV10, from the harmonic vibrations at Γ and the Born charges, with the response to a field in r²SCAN", "program": "dft", "known_error": "In our tests of r²SCAN on 200 measured infrared and Raman lines of 41 crystals, half of the frequencies were within 1.6% and nine in ten within 7%, soft ones worst, but no intensity was compared with a measurement."}, "notes": ["By symmetry, the optical modes are 9Ag, seen in Raman spectra alone; and 6Au, seen in infrared spectra alone.", "Only a few kinds of bond are examined in naming a mode's motion, so it may also stretch others.", "The lines are at their harmonic, transverse frequencies. Stability away from Γ wasn't calculated. Intensities are areas, averaged over directions and for a mole of the formula as it's written. A relative one has the largest as 100, and is null where symmetry forbids the line. Only the main shares of the kinetic energy are given.", "The remaining notes are on the crystal's structure and ground state.", "The gap in r²SCAN+rVV10 is typically 20 to 30% too narrow, by our tests."], "caution": "Some of these results are doubtful; see the notes after them.", "values": {"infrared_active_lines": 6, "strongest_line_cm-1": 228, "its_intensity_km_per_mol": 410, "total_intensity_km_per_mol": 1188, "highest_polar_longitudinal_frequency_cm-1": 398, "lines": [{"frequency_cm-1": 72, "symmetry": "Ag", "relative_intensity": null, "raman_active": true, "kinetic_energy": "As 67%, S 33%"}, {"frequency_cm-1": 91, "symmetry": "Ag", "relative_intensity": null, "raman_active": true, "kinetic_energy": "As 87%"}, {"frequency_cm-1": 109, "symmetry": "Au", "relative_intensity": 85, "raman_active": false, "kinetic_energy": "S 71%, As 29%"}, {"frequency_cm-1": 138, "symmetry": "Au", "relative_intensity": 20, "raman_active": false, "kinetic_energy": "S 84%, As 16%"}, {"frequency_cm-1": 160, "symmetry": "Ag", "relative_intensity": null, "raman_active": true, "kinetic_energy": "S 92%"}, {"frequency_cm-1": 178, "symmetry": "Ag", "relative_intensity": null, "raman_active": true, "kinetic_energy": "S 77%, As 23%"}, {"frequency_cm-1": 185, "symmetry": "Au", "relative_intensity": 16, "raman_active": false, "kinetic_energy": "S 83%, As 17%"}, {"frequency_cm-1": 201, "symmetry": "Ag", "relative_intensity": null, "raman_active": true, "kinetic_energy": "As 64%, S 36%"}, {"frequency_cm-1": 228, "symmetry": "Au", "relative_intensity": 100, "raman_active": false, "kinetic_energy": "S 76%, As 24%"}, {"frequency_cm-1": 274, "symmetry": "Au", "relative_intensity": 53, "raman_active": false, "kinetic_energy": "S 80%, As 20%"}, {"frequency_cm-1": 295, "symmetry": "Ag", "relative_intensity": null, "raman_active": true, "kinetic_energy": "S 75%, As 25%"}, {"frequency_cm-1": 312, "symmetry": "Ag", "relative_intensity": null, "raman_active": true, "kinetic_energy": "S 93%"}, {"frequency_cm-1": 385, "symmetry": "Ag", "relative_intensity": null, "raman_active": true, "kinetic_energy": "S 81%, As 19%"}, {"frequency_cm-1": 388, "symmetry": "Au", "relative_intensity": 16, "raman_active": false, "kinetic_energy": "S 69%, As 31%"}, {"frequency_cm-1": 482, "symmetry": "Ag", "relative_intensity": null, "raman_active": true, "kinetic_energy": "S 100%", "motion": "stretches S–S"}]}, "structure": {"cell": {"a": 3.878, "b": 5.65, "c": 7.351, "alpha": 68.69, "beta": 75.16, "gamma": 83.05}, "sites": [["As", "2i", 0.2328, 0.427, 0.2235], ["S", "2i", 0.2674, 0.7641, 0.9393], ["S", "2i", 0.4727, 0.3548, 0.6394]], "relaxed_in": "r²SCAN+rVV10", "starting_structure": "a calculated one from the Alexandria database"}, "ground_state": {"method": "r²SCAN+rVV10", "program": "dft", "energy_above_hull_meV_per_atom": 78, "magnetic_order": "none"}, "notes_on_the_results": {"notes": ["The second strongest line, at 109 cm⁻¹, is 85% as strong as the strongest, so a small error could make them change places.", "The Born charges, as means over directions and each element's atoms, are 3.18 for As and −1.59 for S. A line's dipole needn't follow from the mean Born charges, since their principal values run from 0.79 to 4.80 for As and from −2.85 to 0.00 for S.", "The remaining notes are on the crystal's structure and ground state.", "Another structure of this formula, one from OQMD in space group C2, whose strongest bonds, judged by their lengths, form layers, lies 62 meV per atom below the crystal.", "Another structure of this formula, one from the Materials Project in space group P2_1, lies 59 meV per atom below the crystal."]}, "run_times": {"this_property": ["r²SCAN+rVV10 finite-difference Γ-point phonons with their ground state (6 atoms, 120 k-points): 49 s on 16 vCPUs (AMD EPYC).", "r²SCAN DFPT permittivity and Born charges with their ground state (6 atoms, 120 k-points, further k-points of its own for the field's response): 17 s on 16 vCPUs (AMD EPYC).", "Together these used 18 vCPU-minutes."]}}